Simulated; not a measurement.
{"formula": "FeRhIr6", "space_group": "P4/mmm", "property": "electric field gradients and quadrupole couplings", "method": {"name": "r²SCAN", "program": "our DFT code", "known_error": "In our tests on 74 crystals, none a known magnet or with a U, 83 quadrupole couplings lay typically 10% from the measured ones, but small ones can be far off, and in four salts with nearly degenerate d orbitals Fe's Mössbauer splittings were mostly 1.6 to 3 times too large."}, "notes": ["The gradients are for atoms at rest. Vzz is the tensor's principal value of largest size. A coupling is the size of eQVzz/h, for the isotope's tabulated quadrupole moment Q (Stone, IAEA, INDC(NDS)-0833, 2021). A site's number counts its element's sites in the structure's order. The gradients are calculated with harder PAW data than usual, which can change the gradients at elements other than Ir by about a tenth.", "Spin–orbit coupling is left out, which can move the gradients at and beside Ir. In our tests it moved some heavy elements' by next to nothing, and Bi's in Bi₂Se₃ by over half.", "The remaining notes are on the crystal's structure and ground state.", "r²SCAN puts the magnetic metals Cr, Fe and Co too low in energy beside many of their compounds, so one that has been made can seem unstable, most of all where that element is among its competing phases.", "r²SCAN can give a metal moments that are too large, or that the real one lacks, and can choose the wrong order."], "caution": "Some of these results are doubtful; see the notes after them.", "values": {"sites": {"Fe": {"Vzz_1e21_V_per_m2": -0.56, "asymmetry": 0.72}, "Rh": {"Vzz_1e21_V_per_m2": null}}}, "structure": {"cell": {"a": 3.819, "c": 7.64}, "sites": [["Fe", "1a", 0, 0, 0], ["Rh", "1b", 0, 0, 0.5], ["Ir", "1c", 0.5, 0.5, 0], ["Ir", "1d", 0.5, 0.5, 0.5], ["Ir", "4i", 0, 0.5, 0.2488]], "relaxed_in": "r²SCAN", "starting_structure": "a calculated one from the Alexandria database"}, "ground_state": {"method": "r²SCAN", "program": "our DFT code", "energy_above_hull_meV_per_atom": 25, "magnetic_order": "antiferromagnetic"}, "notes_on_the_results": {"notes": ["In 10²¹ V/m², Vzz comes out as +0.4 (asymmetry 0.10) at Rh. That isn't given as a value, since it changes much with the k-points.", "At Ir2, a coarser mesh of k-points changes the gradient by 24%.", "At Ir3, a coarser mesh of k-points changes the gradient by 9%.", "By Löwdin's projections, Ir1's d orbitals hold 7.93 electrons, and dxy + dx²−y² − (dxz + dyz)/2 − dz² is +0.10, with z along the axis of Vzz; Ir2's d orbitals hold 7.90 electrons, and dxy + dx²−y² − (dxz + dyz)/2 − dz² is +0.02, with z along the axis of Vzz; Ir3's d orbitals hold 7.90 electrons, and dxy + dx²−y² − (dxz + dyz)/2 − dz² is +0.06, with z along the axis of Vzz. These counts move charge from anions to cations, so they compare only between sites with like neighbours, and to about 0.03 electron. A positive imbalance makes Vzz more positive, but uneven p orbitals, which aren't counted, often outweigh it.", "The gradient at Ir1, Ir2 and Ir3 is less sure than the known error says. In our repeats of gradients over 0.3 × 10²¹ V/m² that passed our other checks, our DFT code's and VASP's sizes differed by over a quarter at 17 of 48 sites of Ni and 12 of 44 of Ir, against 4% of all others.", "At Fe, a coarser mesh of k-points may change the gradient by up to a quarter, or by 0.04 × 10²¹ V/m² where it is small.", "The gradients are those of the magnetic state, whose order, uneven filling of the orbitals or slight distortion can give a site a gradient or an asymmetry that the structure's symmetry forbids. Where it makes a site's atoms differ, the largest is given. Vzz runs from −5.00 to −4.05 at Ir3. An NQR line leaves out the hyperfine field of that order, which would split it."]}, "run_times": {"this_property": ["Our DFT code, r²SCAN single point with electric field gradients, 2 runs (16 atoms, spin-polarised, 800 eV cutoff): 92 s (400 k-points) and 4.5 min (792 k-points) on 16 vCPUs (AMD EPYC).", "Our DFT code, r²SCAN single point (16 atoms, 400 k-points, spin-polarised): 40 s on 16 vCPUs (AMD EPYC).", "Together these used 1.8 vCPU-hours."]}}